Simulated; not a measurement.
{"series": "Ions by the loss of X from Sn(OSiMe3)X3, in the gas", "what_changes": "the ligand X", "about": "These values are gathered from the members' own records, and the series may have further members that aren't given here. A pair of members is compared in the methods that have both. The methods disagree on it if two put it in opposite orders, each by more than any stated margin, and it's otherwise too close to tell if one is within that margin. Signs are counted likewise. A percentage is null where the mean size is within the margin. Agreement between methods doesn't show that they're right.", "quantities": [{"quantity": "the threshold at 0 K of dissociative attachment, with the electron on what is lost, in eV", "methods_and_checks": ["A threshold is the least energy that an electron has to bring for the parts at rest, with no barrier or resonance calculated, and a negative one means that the step gives out energy. Single points in PySCF, in a triple-zeta basis with diffuse functions (quadruple zeta for CCSD(T)), on ωB97X-D3(BJ) structures, with a shared spin–orbit shift and, unless the value is vertical, zero-point energy. A member may never have been made. Each ion has the lowest form that any start reached. Other isomers weren't searched for, and may lie lower. Thresholds of attachment aren't checked against measurements."], "members": [{"member": "e⁻ + SnH3(OSiMe3) → SnH2(OSiMe3) + H⁻ (X = H)", "ωB97M-V": 2.38, "PBE0-D3(BJ)": 2.44, "r²SCAN-D4": 2.33, "B2GP-PLYP-D3(BJ)": 2.56, "CCSD(T)": 2.46}, {"member": "e⁻ + SnMe3(OSiMe3) → SnMe2(OSiMe3) + CH3⁻ (X = Me)", "ωB97M-V": 2.92, "PBE0-D3(BJ)": 2.94, "r²SCAN-D4": 2.78, "B2GP-PLYP-D3(BJ)": 2.95}, {"member": "e⁻ + SnCl3(OSiMe3) → SnCl2(OSiMe3) + Cl⁻ (X = Cl)", "ωB97M-V": 0.05, "PBE0-D3(BJ)": 0.04, "r²SCAN-D4": -0.04, "B2GP-PLYP-D3(BJ)": 0.07}], "agreement": {"margin": 0.05, "all methods": {"on_each_member's_sign": {"agree": 2, "disagree": 0, "too_close_to_tell": 1}, "on_each_pair's_order": {"agree": 3, "disagree": 0}}, "PBE0-D3(BJ) against ωB97M-V": {"on_each_member's_sign": {"agree": 2, "disagree": 0, "too_close_to_tell": 1}, "on_each_pair's_order": {"agree": 3, "disagree": 0}, "mean_difference": 0.0233, "mean_absolute_difference_as_percent_of_the_mean_size": 1.7, "mean_absolute_difference_in_changes_between_members_as_percent_of_their_mean_size": 2.4}, "r²SCAN-D4 against ωB97M-V": {"on_each_member's_sign": {"agree": 2, "disagree": 0, "too_close_to_tell": 1}, "on_each_pair's_order": {"agree": 3, "disagree": 0}, "mean_difference": -0.0933, "mean_absolute_difference_as_percent_of_the_mean_size": 5.2, "mean_absolute_difference_in_changes_between_members_as_percent_of_their_mean_size": 3.1}, "B2GP-PLYP-D3(BJ) against ωB97M-V": {"on_each_member's_sign": {"agree": 2, "disagree": 0, "too_close_to_tell": 1}, "on_each_pair's_order": {"agree": 3, "disagree": 0}, "mean_difference": 0.0767, "mean_absolute_difference_as_percent_of_the_mean_size": 4.3, "mean_absolute_difference_in_changes_between_members_as_percent_of_their_mean_size": 5.6}}}, {"quantity": "the threshold at 0 K of dissociative ionisation, in eV", "methods_and_checks": ["A threshold is the least energy that an electron has to bring for the parts at rest, with no barrier or resonance calculated, and a negative one means that the step gives out energy. Single points in PySCF, in a triple-zeta basis with diffuse functions (quadruple zeta for CCSD(T)), on ωB97X-D3(BJ) structures, with a shared spin–orbit shift and, unless the value is vertical, zero-point energy. A member may never have been made. Each ion has the lowest form that any start reached. Other isomers weren't searched for, and may lie lower. The check that follows covers only the members that are marked as within it. On 16 measured thresholds of dissociative ionisation (of halomethanes, three hydrides and three carbonyls), ωB97M-V is off by a mean of 0.25 eV (2.1%), which passes the limit of 3% that was set beforehand, as do its trends."], "members": [{"member": "e⁻ + SnH3(OSiMe3) → SnH2(OSiMe3)⁺ (rearranged) + H + 2 e⁻ (X = H)", "note": "SnH2(OSiMe3)⁺ has 1 stretched or broken C–Si bond (4.68 Å) and 1 new Sn–C contact at a bonding distance (2.10 Å). So this value isn't comparable with an intact ion's.", "ωB97M-V": 9.51, "PBE0-D3(BJ)": 9.44, "r²SCAN-D4": 9.52, "B2GP-PLYP-D3(BJ)": 9.41, "CCSD(T)": 9.61}, {"member": "e⁻ + SnCl3(OSiMe3) → SnCl2(OSiMe3)⁺ (rearranged) + Cl + 2 e⁻ (X = Cl)", "note": "SnCl2(OSiMe3)⁺ has 1 stretched or broken Si–C bond (4.90 Å) and 1 new Sn–C contact at a bonding distance (2.09 Å). So this value isn't comparable with an intact ion's.", "ωB97M-V": 10.33, "PBE0-D3(BJ)": 10.33, "r²SCAN-D4": 10.4, "B2GP-PLYP-D3(BJ)": 10.27}], "agreement": {"margin": 0.05, "all methods": {"on_each_member's_sign": {"agree": 2, "disagree": 0}, "on_each_pair's_order": {"agree": 1, "disagree": 0}}, "PBE0-D3(BJ) against ωB97M-V": {"on_each_member's_sign": {"agree": 2, "disagree": 0}, "on_each_pair's_order": {"agree": 1, "disagree": 0}, "mean_difference": -0.035, "mean_absolute_difference_as_percent_of_the_mean_size": 0.4, "mean_absolute_difference_in_changes_between_members_as_percent_of_their_mean_size": 8.5}, "r²SCAN-D4 against ωB97M-V": {"on_each_member's_sign": {"agree": 2, "disagree": 0}, "on_each_pair's_order": {"agree": 1, "disagree": 0}, "mean_difference": 0.04, "mean_absolute_difference_as_percent_of_the_mean_size": 0.4, "mean_absolute_difference_in_changes_between_members_as_percent_of_their_mean_size": 7.3}, "B2GP-PLYP-D3(BJ) against ωB97M-V": {"on_each_member's_sign": {"agree": 2, "disagree": 0}, "on_each_pair's_order": {"agree": 1, "disagree": 0}, "mean_difference": -0.08, "mean_absolute_difference_as_percent_of_the_mean_size": 0.8, "mean_absolute_difference_in_changes_between_members_as_percent_of_their_mean_size": 4.9}}}, {"quantity": "the threshold at 0 K of dissociative attachment, with the electron on what remains, in eV", "methods_and_checks": ["A threshold is the least energy that an electron has to bring for the parts at rest, with no barrier or resonance calculated, and a negative one means that the step gives out energy. Single points in PySCF, in a triple-zeta basis with diffuse functions (quadruple zeta for CCSD(T)), on ωB97X-D3(BJ) structures, with a shared spin–orbit shift and, unless the value is vertical, zero-point energy. A member may never have been made. Each ion has the lowest form that any start reached. Other isomers weren't searched for, and may lie lower. Thresholds of attachment aren't checked against measurements."], "members": [{"member": "e⁻ + SnH3(OSiMe3) → SnH2(OSiMe3)⁻ + H (X = H)", "ωB97M-V": 0.8, "PBE0-D3(BJ)": 0.76, "r²SCAN-D4": 0.75, "B2GP-PLYP-D3(BJ)": 0.76, "CCSD(T)": 0.78}, {"member": "e⁻ + SnCl3(OSiMe3) → SnCl2(OSiMe3)⁻ + Cl (X = Cl)", "ωB97M-V": -0.32, "PBE0-D3(BJ)": -0.26, "r²SCAN-D4": -0.27, "B2GP-PLYP-D3(BJ)": -0.4}], "agreement": {"margin": 0.05, "all methods": {"on_each_member's_sign": {"agree": 2, "disagree": 0}, "on_each_pair's_order": {"agree": 1, "disagree": 0}}, "PBE0-D3(BJ) against ωB97M-V": {"on_each_member's_sign": {"agree": 2, "disagree": 0}, "on_each_pair's_order": {"agree": 1, "disagree": 0}, "mean_difference": 0.01, "mean_absolute_difference_as_percent_of_the_mean_size": 8.9, "mean_absolute_difference_in_changes_between_members_as_percent_of_their_mean_size": 8.9}, "r²SCAN-D4 against ωB97M-V": {"on_each_member's_sign": {"agree": 2, "disagree": 0}, "on_each_pair's_order": {"agree": 1, "disagree": 0}, "mean_difference": 0.0, "mean_absolute_difference_as_percent_of_the_mean_size": 8.9, "mean_absolute_difference_in_changes_between_members_as_percent_of_their_mean_size": 8.9}, "B2GP-PLYP-D3(BJ) against ωB97M-V": {"on_each_member's_sign": {"agree": 2, "disagree": 0}, "on_each_pair's_order": {"agree": 1, "disagree": 0}, "mean_difference": -0.06, "mean_absolute_difference_as_percent_of_the_mean_size": 10.7, "mean_absolute_difference_in_changes_between_members_as_percent_of_their_mean_size": 3.6}}}]}